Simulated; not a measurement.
{"formula": "La2SiO5", "space_group": "P2_1/c", "property": "point defect", "of": {"defect": "interstitial La"}, "method": {"name": "HSE06 supercell at one k-point, with the atoms held where r²SCAN left them after a search in PBEsol, and corrected for its size", "program": "VASP 6.6.1, with our DFT code for the band gap and the permittivities, and pydefect 0.10.1 for the correction", "known_error": "This sort of defect wasn't checked systematically, but donors' levels deeper than 0.1 eV were 0.3 eV from measured ones on average, and anion vacancies' 0.5 eV."}, "notes": ["Charges from +3 to −3 were calculated, in a supercell of 64 atoms whose images lie 9.7 Å apart. There, at one mean-value k-point, away from Γ, VASP relaxed 19 defect structures with PBEsol, and then, with r²SCAN, the best at each charge that the defect held. A relaxation stops, often at its first step in the second functional, once it is predicted to gain under 4 meV more in the first or 8 meV in the second, and that gain is counted. One that runs out of steps may have up to 50 meV left. The size correction (after Kumagai and Oba) uses a static permittivity of 13.3 to 15.9 by axis.", "VASP then ran HSE06 on six of the defect's structures and on the perfect cell, with the atoms held. Those are the states that were stable in r²SCAN or might become so, and the hybrid hasn't tested any other charge. The valence-band top is the perfect cell's highest level, moved by r²SCAN's step from its k-point to the true top, and the gap of 6.2 eV is HSE06's by our DFT code.", "Each charge's spin was chosen in PBEsol, at a k-point that splits degenerate levels, so a higher one may be the true one. Only its likeliest places were calculated, so a lower one may have been missed. Only the nearest neighbours are listed, so longer bonds may be left out.", "The remaining notes are on the crystal's structure and ground state.", "The gap in r²SCAN is typically 20 to 30% too narrow, by our tests."], "caution": "Some of these results are doubtful; see the notes after them.", "structure": {"cell": {"a": 9.307, "b": 7.591, "c": 7.023, "beta": 108.86}, "sites": [["La", "4e", 0.0106, 0.125, 0.233], ["La", "4e", 0.3895, 0.1566, 0.0947], ["Si", "4e", 0.299, 0.5755, 0.0421], ["O", "4e", 0.112, 0.1269, 0.9531], ["O", "4e", 0.1207, 0.6313, 0.9944], ["O", "4e", 0.2916, 0.0725, 0.3674], ["O", "4e", 0.3656, 0.0372, 0.7515], ["O", "4e", 0.4087, 0.7412, 0.0529]], "relaxed_in": "r²SCAN", "starting_structure": "a calculated one from the Materials Project"}, "values": {"host_band_gap_eV": 6.24, "stable_charges": [3, 2, 1, 0, -2], "transition_levels": [{"charges": "+3/+2", "above_valence_band_eV": 4.48, "below_conduction_band_eV": 1.75}, {"charges": "+2/+1", "above_valence_band_eV": 4.7, "below_conduction_band_eV": 1.54}, {"charges": "+1/0", "above_valence_band_eV": 5.27, "below_conduction_band_eV": 0.97}, {"charges": "0/-2", "above_valence_band_eV": 5.5, "below_conduction_band_eV": 0.74}]}, "ground_state": {"method": "r²SCAN", "program": "our DFT code", "energy_above_hull_meV_per_atom": 0, "magnetic_order": "none"}, "notes_on_the_results": {"notes": ["As the Fermi level rises through the gap, the defect's charge goes from +3 to +2, then +1, then 0, then −2. (+3/+2) lies 4.48 eV above the valence-band top and 1.75 eV below the conduction-band bottom. (+2/+1) lies 4.70 eV above the valence-band top and 1.54 eV below the conduction-band bottom. (+1/0) lies 5.27 eV above the valence-band top and 0.97 eV below the conduction-band bottom. (0/−2) lies 5.50 eV above the valence-band top and 0.74 eV below the conduction-band bottom. It takes more than one electron at once (negative U), and there the charge −1 lies 0.24 eV higher.", "Counting from the valence-band top, the study from r²SCAN's energies, in the same gap, has (+3/+2) at 4.38 eV; (+2/+1) at 4.60 eV; (+1/0) at 5.14 eV; (0/−2) at 5.41 eV.", "At a charge of +3, it has 7 O at 2.32 to 2.65 Å, and one La atom has moved 0.9 Å away from it. At a charge of +2, with one unpaired electron and 78% of the atoms' spin on two La, it has 7 O at 2.34 to 2.77 Å and 1 Si at 2.85 Å, and one La atom has moved 0.7 Å away from it. At a charge of +1, with two unpaired electrons and 63% of the atoms' spin on two La, it has 7 O at 2.37 to 2.86 Å and 1 Si at 2.85 Å, and one La atom has moved 0.7 Å away from it. At a charge of 0, with one unpaired electron and 79% of the atoms' spin on two La, it has 7 O at 2.39 to 2.85 Å and 1 Si at 2.87 Å, and one O atom has moved 0.8 Å away from it. At a charge of −2, with one unpaired electron and 76% of the atoms' spin on two La, it has 7 O at 2.40 to 2.88 Å, and one O atom has moved 1.4 Å off its site.", "Where La has a partly filled d or f shell, its levels are less sure, since its structures and spins are r²SCAN's, and a hybrid too can misplace such a shell. Much of the conduction-band bottom lies on La, whose 4f levels r²SCAN misplaces, so the defect's levels are less sure than usual.", "The charge +2 is stable by only 0.11 eV, which is within this method's error, so it may not be stable at all. HSE06 often makes so wide a gap too narrow, by a few tenths of an eV or, in the widest, by over 2 eV, so levels may lie further from one edge or both than is given, and one just inside the true gap may be missed.", "The remaining notes are on the crystal's structure and ground state.", "Learned potentials relaxed some other structures of this formula and put them higher, and DFT didn't calculate them, so one may still be lower."]}, "run_times": {"this_property": ["Our DFT code, r²SCAN single point (32 atoms, 24 k-points): 11 s on 4 vCPUs (AMD EPYC).", "Our DFT code, HSE06 single point with band energies (32 atoms, 12 k-points, bands at 4 k-points): 3.3 min on 16 vCPUs (AMD EPYC).", "Our DFT code, r²SCAN single point with band energies (32 atoms, 54 k-points, bands at 4 k-points): 13 s on 16 vCPUs (Intel Xeon).", "Our DFT code, r²SCAN DFPT Γ-point phonons, permittivity and Born charges with their ground state (32 atoms, 24 k-points, further k-points of its own for the field's response): 65 s on 16 vCPUs (AMD EPYC).", "pydefect, finite-size charge corrections, 27 runs: 2 to 4 s each on 4 vCPUs, summing to 65 s.", "Its runs, timed or not, include those on the perfect crystal, and the semilocal search for the defect's structures."]}}